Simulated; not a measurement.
{"formula": "SrBi2Ta2O9", "space_group": "I4/mmm", "property": "electronic permittivity and Born charges", "method": {"name": "HSE06 perturbation theory, with the ions held, on the structure from r²SCAN", "program": "dft", "known_error": "In our tests of HSE06 on 19 crystals without moments, the electronic permittivity was typically 2% from the measured one, and at worst 35% too low."}, "notes": ["The indices and the reflectance, at normal incidence, hold well below the gap and above the vibrations, and the polarisability is by Clausius and Mossotti's relation. A single permittivity is a mean over directions, and the single index and the reflectance follow from the mean electronic permittivity. The principal indices are listed lowest first, and the birefringence is their spread.", "Tensors have x along a and y in the plane of a and b, and a Born tensor is that of the atom at its site's listed position, with a row for each direction of the field. An element's sites are numbered in the structure's order.", "The values leave out spin–orbit coupling.", "The remaining notes are on the crystal's structure and ground state.", "A real form can lie above another if it is made at high pressure or temperature. DFT can also misrank two forms, as r²SCAN puts rutile above anatase, and hcp Co above bcc.", "With spin–orbit coupling a gap in r²SCAN is usually too narrow, so it needn't be nearer the real one than the gap without."], "caution": "Some of these results are doubtful; see the notes after them.", "values": {"electronic_permittivity": 5.09, "refractive_index": 2.26, "principal_refractive_indices": [2.194, 2.288, 2.288], "birefringence": 0.094, "reflectance_below_the_gap": 0.149, "electronic_polarisability_Å3_per_formula_unit": 25.9, "electronic_permittivity_tensor": [[5.24, 0, 0], [0, 5.24, 0], [0, 0, 4.81]], "born_charges_e": [{"site": "Sr", "mean": 2.62, "tensor": [[2.56, 0, 0], [0, 2.56, 0], [0, 0, 2.75]]}, {"site": "Bi", "mean": 4.64, "tensor": [[5.18, 0, 0], [0, 5.18, 0], [0, 0, 3.56]]}, {"site": "Ta", "mean": 7.57, "tensor": [[7.55, 0, 0], [0, 7.55, 0], [0, 0, 7.61]]}, {"site": "O1", "mean": -3.1, "tensor": [[-2.08, 0, 0], [0, -2.08, 0], [0, 0, -5.16]]}, {"site": "O2", "mean": -2.86, "tensor": [[-3.21, 0, 0], [0, -3.21, 0], [0, 0, -2.16]]}, {"site": "O3", "mean": -2.92, "tensor": [[-2.27, 0, 0], [0, -2.27, 0], [0, 0, -4.24]]}, {"site": "O4", "mean": -3.09, "tensor": [[-5.81, 0, 0], [0, -1.68, 0], [0, 0, -1.78]]}]}, "measured": ["Measured on SrBi2Ta2O9 (Cmc21): electronic permittivity 5.3.", "Measured on SrBi2Ta2O9 (Cmc21): refractive index 2.25 (film, at 1064 nm)."], "structure": {"cell": {"a": 3.905, "c": 24.673}, "sites": [["Sr", "2a", 0, 0, 0], ["Bi", "4e", 0, 0, 0.2005], ["Ta", "4e", 0, 0, 0.4138], ["O", "2b", 0, 0, 0.5], ["O", "4d", 0, 0.5, 0.25], ["O", "4e", 0, 0, 0.3377], ["O", "8g", 0, 0.5, 0.0774]], "relaxed_in": "r²SCAN", "starting_structure": "a calculated one from the Materials Project"}, "ground_state": {"method": "r²SCAN", "program": "dft", "energy_above_hull_meV_per_atom": 21, "magnetic_order": "none"}, "notes_on_the_results": {"notes": ["The structure's stability wasn't tested in HSE06. In r²SCAN a vibration at Γ is imaginary, at 61i cm⁻¹.", "The remaining notes are on the crystal's structure and ground state.", "The crystal lies 21 meV per atom above another structure of this formula, a measured one (COD 1525918) in space group Cmc2_1.", "Without spin–orbit coupling, a wide gap in r²SCAN of an oxide of Bi is typically within about 10% of the measured edge of absorption."]}, "run_times": {"this_property": ["HSE06 single point (14 atoms, 25 k-points): 7 s on 16 vCPUs (AMD EPYC).", "HSE06 DFPT permittivity and Born charges with their ground state, 2 runs (14 atoms): 4.8 min (25 k-points) and 6.5 min (49 k-points) on 16 vCPUs (AMD EPYC).", "Together these used 3.0 vCPU-hours."]}}